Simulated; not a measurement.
{"formula": "Rb2SbF5", "space_group": "Cmcm", "property": "phonon spectrum", "method": {"name": "harmonic phonons by finite displacements in r²SCAN", "program": "Our DFT code for the forces and phonopy 4.13 for the interpolation, with our own scripts for the force constants and sums", "known_error": "In our tests of r²SCAN, 11 of 136 crystals with a measured structure had an imaginary mode, and in 7 crystals whose lowest mode was at 20i to 73i cm⁻¹, VASP's lay within 9 cm⁻¹ of it."}, "notes": ["The force constants are from frozen waves at 6 distinct wavevectors, on a superlattice that is at least 12 Å across.", "The LO–TO splitting is from Born charges and ε∞ found by perturbation theory in our DFT code with r²SCAN.", "The optical frequencies at Γ are without the shift of the longitudinal modes.", "The zone's boundary is listed only where a wave doubles the cell.", "The dispersion's lines are in the reciprocal axes of the conventional cell, and run from Γ up to the wave that doubles the primitive cell. A point with * is interpolated, which is least sure for the lowest branches, and can make a real mode imaginary. At ζ = 0 the longitudinal modes have their shift for that direction.", "A negative frequency is an imaginary one.", "Wavevectors q are in the reciprocal axes of the conventional cell. After ≡ comes the shortest equivalent one.", "The values leave out spin–orbit coupling.", "The remaining notes are on the crystal's structure and ground state.", "The gap of a halide in r²SCAN is typically 25 to 35% too narrow, by our tests."], "caution": "Some of these results are doubtful; see the notes after them.", "structure": {"cell": {"a": 6.403, "b": 13.658, "c": 6.821}, "sites": [["Rb", "4c", 0, 0.0572, 0.25], ["Rb", "4c", 0, 0.7415, 0.25], ["Sb", "4c", 0, 0.411, 0.25], ["F", "4c", 0, 0.2673, 0.25], ["F", "16h", 0.2317, 0.3829, 0.0417]], "relaxed_in": "r²SCAN", "starting_structure": "a calculated one from the Materials Cloud three-dimensional crystals database, as copied in the data set Massive Atomic Diversity"}, "values": {"has_imaginary_modes": true, "most_imaginary_frequency_cm-1": -17, "most_imaginary_at": "q = (1, 0, 0) ≡ (0, 1, 0)", "highest_frequency_cm-1": 559, "optical_frequencies_at_gamma_cm-1": [34, 44, 48, 60, 64, 65, 67, 71, 72, 76, 79, 81, 88, 91, 98, 99, 99, 104, 109, 110, 123, 129, 134, 154, 155, 182, 196, 203, 217, 240, 271, 278, 289, 293, 298, 351, 353, 362, 373, 383, 383, 415, 440, 527, 541], "highest_longitudinal_frequency_at_gamma_cm-1": 559, "frequencies_at_zone_boundary_cm-1": {"q = (1, 0, 0) ≡ (0, 1, 0)": [-17, 27, 38, 43, 45, 47, 59, 62, 66, 67, 69, 71, 77, 83, 84, 85, 87, 96, 98, 102, 107, 112, 119, 121, 127, 138, 149, 160, 176, 201, 202, 220, 270, 274, 281, 287, 291, 300, 350, 356, 364, 370, 381, 385, 419, 436, 546, 554], "q = (1/2, 1/2, 0)": [23, 41, 46, 48, 51, 55, 68, 72, 73, 74, 78, 81, 83, 85, 86, 88, 89, 94, 95, 96, 97, 112, 114, 115, 116, 127, 163, 164, 182, 196, 199, 202, 243, 252, 284, 286, 306, 306, 345, 362, 378, 388, 390, 413, 424, 439, 536, 543], "q = (0, 0, 1/2)": [35, 35, 44, 44, 51, 51, 67, 67, 69, 69, 81, 81, 84, 84, 89, 89, 89, 89, 94, 94, 98, 98, 114, 114, 137, 137, 152, 152, 190, 190, 207, 207, 249, 249, 293, 293, 296, 296, 355, 355, 384, 384, 397, 397, 449, 449, 533, 533], "q = (1, 0, 1/2) ≡ (0, 1, 1/2)": [44, 44, 53, 53, 56, 56, 67, 67, 68, 68, 78, 78, 78, 78, 79, 79, 91, 91, 98, 98, 104, 104, 115, 115, 137, 137, 153, 153, 189, 189, 207, 207, 248, 248, 293, 293, 295, 295, 355, 355, 384, 384, 394, 394, 420, 420, 546, 546], "q = (1/2, 1/2, 1/2)": [48, 48, 55, 55, 57, 57, 58, 58, 61, 61, 66, 66, 75, 75, 90, 90, 98, 98, 103, 103, 109, 109, 112, 112, 127, 127, 163, 163, 192, 192, 194, 194, 247, 247, 284, 284, 308, 308, 359, 359, 377, 377, 405, 405, 425, 425, 537, 537]}, "dispersion_cm-1": {"(ζ, 0, 0)": {"ζ = 0": [0, 0, 0, 34, 44, 48, 60, 64, 65, 67, 71, 75, 76, 79, 81, 88, 91, 97, 99, 99, 104, 110, 123, 129, 134, 139, 154, 156, 182, 196, 203, 217, 240, 271, 278, 293, 298, 301, 351, 353, 373, 383, 383, 415, 440, 460, 527, 541], "ζ = 1/2*": [23, 41, 44, 49, 51, 55, 66, 70, 75, 76, 76, 83, 84, 86, 87, 88, 89, 89, 94, 96, 102, 109, 114, 116, 116, 127, 163, 164, 182, 196, 199, 203, 243, 252, 284, 286, 305, 307, 345, 362, 379, 388, 390, 411, 418, 450, 533, 544], "ζ = 1": [-17, 27, 38, 43, 45, 47, 59, 62, 66, 67, 69, 71, 77, 83, 84, 85, 87, 96, 98, 102, 107, 112, 119, 121, 127, 138, 149, 160, 176, 201, 202, 220, 270, 274, 281, 287, 291, 300, 350, 356, 364, 370, 381, 385, 419, 436, 546, 554]}, "(0, ζ, 0)": {"ζ = 0": [0, 0, 0, 34, 44, 48, 60, 64, 65, 67, 71, 72, 76, 79, 88, 90, 91, 97, 99, 104, 109, 110, 119, 123, 129, 134, 154, 155, 182, 196, 203, 218, 271, 274, 278, 289, 293, 298, 351, 353, 362, 373, 383, 383, 415, 440, 541, 559], "ζ = 1/2*": [13, 22, 23, 29, 42, 51, 57, 65, 67, 69, 71, 72, 76, 80, 86, 88, 89, 97, 97, 104, 109, 111, 119, 122, 127, 137, 151, 158, 178, 199, 202, 219, 271, 274, 280, 288, 292, 299, 350, 354, 363, 372, 381, 384, 417, 438, 543, 557], "ζ = 1": [-17, 27, 38, 43, 45, 47, 59, 62, 66, 67, 69, 71, 77, 83, 84, 85, 87, 96, 98, 102, 107, 112, 119, 121, 127, 138, 149, 160, 176, 201, 202, 220, 270, 274, 281, 287, 291, 300, 350, 356, 364, 370, 381, 385, 419, 436, 546, 554]}, "(0, 0, ζ)": {"ζ = 0": [0, 0, 0, 34, 46, 48, 60, 64, 65, 67, 71, 72, 79, 81, 81, 88, 91, 97, 99, 99, 104, 109, 120, 123, 129, 146, 154, 155, 182, 196, 203, 217, 240, 271, 287, 289, 293, 298, 351, 362, 373, 383, 383, 415, 440, 458, 527, 541], "ζ = 1/4*": [18, 27, 38, 42, 47, 53, 58, 64, 67, 67, 73, 76, 77, 82, 87, 90, 92, 95, 96, 100, 101, 105, 116, 120, 132, 142, 153, 153, 185, 194, 204, 213, 242, 261, 290, 293, 295, 296, 352, 360, 381, 383, 383, 410, 443, 455, 529, 538], "ζ = 1/2": [35, 35, 44, 44, 51, 51, 67, 67, 69, 69, 81, 81, 84, 84, 89, 89, 89, 89, 94, 94, 98, 98, 114, 114, 137, 137, 152, 152, 190, 190, 207, 207, 249, 249, 293, 293, 296, 296, 355, 355, 384, 384, 397, 397, 449, 449, 533, 533]}}, "density_of_states": {"bin_width_cm-1": 40, "percent_of_modes": [4, 23, 23, 7, 7, 3, 4, 8, 2, 8, 5, 1, 0, 4], "percent_imaginary": "<0.1"}, "mean_frequency_cm-1": null, "zero_point_energy_meV_per_atom": null, "vibrational_entropy_J_per_K_mol_atoms": null, "isochoric_heat_capacity_J_per_K_mol_atoms": null}, "ground_state": {"method": "r²SCAN", "program": "our DFT code", "energy_above_hull_meV_per_atom": 0, "magnetic_order": "none"}, "notes_on_the_results": {"notes": ["There are imaginary modes at 1 of the 6 wavevectors that were calculated. The lowest calculated mode is 17i cm⁻¹ at the zone-boundary point q = (1, 0, 0) ≡ (0, 1, 0). It has 55% of its kinetic energy on F and 43% on Rb. F moves furthest. So the crystal would probably distort at 0 K, unless zero-point motion prevents it. Heat can make such a structure stable, which harmonic phonons can't show.", "The sums over the modes don't count as values, since they need every mode to be real. With every imaginary mode taken as a real one of the same size, the sums over the zone give a mean frequency of 189 cm⁻¹, a zero-point energy of 35.2 meV per atom, and at 298 K an entropy of 35.7 and a heat capacity of 22.6 J/(K·mol of atoms). The lowest gap in the spectrum runs from 164 to 176 cm⁻¹."]}, "run_times": {"this_property": ["Our DFT code, r²SCAN single point, 15 runs (16 atoms, 48 k-points): 14 to 32 s each on 4 vCPUs, summing to 5.8 min.", "Our DFT code, r²SCAN single point, 47 runs (32 atoms, 24 k-points): 10 to 20 s each on 16 vCPUs (AMD EPYC), summing to 11 min.", "Our DFT code, r²SCAN DFPT permittivity and Born charges with their ground state (16 atoms, 36 k-points, further k-points of its own for the field's response): 14 s on 16 vCPUs (AMD EPYC).", "phonopy, phonon spectrum and thermal properties from given force constants (16 atoms): 4 s on 4 vCPUs (AMD EPYC).", "phonopy, phonon density of states from given force constants (16 atoms): 2 s on 4 vCPUs (AMD EPYC).", "phonopy, phonon dispersion from given force constants (16 atoms): 2 s on 4 vCPUs (AMD EPYC).", "Together these used 3.4 vCPU-hours."]}}